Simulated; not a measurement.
{"formula": "Ac2ScMoO6", "space_group": "P2_1/c", "property": "Bader charges", "method": {"name": "r²SCAN+U (U = 2.7 eV on Mo), with Bader's analysis of the density", "program": "our DFT code", "known_error": "In our tests on over 100 crystals, our DFT code's and VASP's mean charges of an element differed by 0.01 e in the median, and by about 0.3 e at most, in perchlorates, where our DFT code's match a calculation with all the electrons."}, "notes": ["A Bader charge is not an oxidation state: in a salt it's usually smaller, and in an alloy it also counts how the atoms share the space.", "Our own script averages the atoms' charges, and gives any maximum of the density on a bond between two like atoms of a non-metal or metalloid to those atoms.", "The values leave out spin–orbit coupling.", "The remaining notes are on the crystal's structure and ground state.", "The gap in r²SCAN+U may be too narrow, but a U on Mo or W can also open a gap in a crystal that is really a metal.", "r²SCAN+U can choose the wrong magnetic order, or give one to a crystal that really has none."], "values": {"mean_charges_e": {"Sc": 2.06, "Ac": 2.26, "Mo": 1.91, "O": -1.42}, "mean_basin_volumes_Å3": {"Sc": 8.1, "Ac": 20.8, "Mo": 11.9, "O": 13.1}}, "structure": {"cell": {"a": 5.816, "b": 5.851, "c": 10.067, "beta": 125.18}, "sites": [["Sc", "2a", 0, 0, 0], ["Ac", "4e", 0.243, 0.0342, 0.7502], ["Mo", "2d", 0.5, 0, 0.5], ["O", "4e", 0.1673, 0.2149, 0.4562], ["O", "4e", 0.2428, 0.7114, 0.458], ["O", "4e", 0.3276, 0.0218, 0.2478]], "relaxed_in": "r²SCAN+U (U = 2.7 eV on Mo)", "starting_structure": "a calculated one from the Alexandria database"}, "ground_state": {"method": "r²SCAN+U", "program": "our DFT code", "energy_above_hull_meV_per_atom": 0, "magnetic_order": "antiferromagnetic"}, "run_times": {"this_property": ["Our DFT code, r²SCAN+U single point with Bader charges (20 atoms, 150 k-points, spin-polarised): 98 s on 16 vCPUs (Intel Xeon)."]}}